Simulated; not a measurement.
{"material": "amorphous Sn₇₀Ga₁₈W₁₂ oxide", "family": "amorphous oxide semiconductors", "design": {"base": "Sn", "second": "Ga", "second_percent": 18, "third": "W", "third_percent": 12, "fourth": null, "fourth_percent": 0}, "nominal_atomic_percent": {"Ga": 5.94, "O": 67.0, "Sn": 23.1, "W": 3.96}, "method": "One cell of this glass, which learned potentials quenched from the melt and DFT then relaxed. One cell's values scatter about the glass's. Springs kept the hot anions from pairing. So fast a quench leaves more disorder than a real glass has, and the composition may really crystallise or unmix. VASP then calculated the cells in r²SCAN+rVV10 at one k-point, without spin. A cell counts as relaxed if no force is over 0.15 eV/Å. A learned potential proposes how the ions follow a strain or a field, and directions in which it slides are pinned. That can leave one cell's modulus a fifth too high. The moduli are Voigt's averages, an upper bound. Neighbours are counted within 1.32 times the cation's usual distance to its three nearest anions, and their means are over the cations. The mean bond length averages each kind of bond's median. The formation energy is from the elements' crystals and molecules, whose runs had their own cutoff and k-meshes, with no correction. The electrons' responses are plain r²SCAN's. The spectrum is of independent electrons on a finer mesh, with the empty bands raised by HSE06's shift. Tauc's line is fitted where α is 30,000 to 200,000 per cm, and no gap is given where it ends well below the cells' lowest transitions. The index is at 633 nm, from ε∞ in a finite field, with that spectrum's dispersion.", "check_against_measurements": {"summary": "Against measurements on dense films and bulk glasses of oxides and oxynitrides, this method's mean error, and its root-mean-square error in a change, were: density 1% low and 5% (45 cases); Young's modulus 18% low and 21% (29 cases); index 1% high and 3% (34 cases); dielectric constant κ 3% low and 37% (76 cases); Tauc gap 13% low and 23% (31 cases, and 1 with no value). Over amorphous materials of all sorts, they were 1% high and 2% for 50 bond lengths, and 1% high and 13% for 53 coordination numbers. No formation energy or thermal conductivity was compared.", "properties": {"density": {"bar": "met", "least_change_taken_as_resolved": "12%"}, "Young's modulus": {"bar": "missed, with an error in a change of 21% (23% among films), against a bar of 11% and 64% for predicting no change", "least_change_taken_as_resolved": "26%"}, "refractive index": {"bar": "missed, with an error in a change of 4.1% among films, against a bar of 3.5% and 19% for predicting no change", "least_change_taken_as_resolved": "7%"}, "dielectric constant κ": {"bar": "missed, with an error in a change of 37% (45% among films), against a bar of 15% and 90% for predicting no change", "least_change_taken_as_resolved": "57%"}, "mean bond length": {"bar": "missed, with an error in a change of 2.7% among films, against a bar of 2% and 22% for predicting no change", "least_change_taken_as_resolved": "4%"}, "mean coordination number": {"bar": "missed, with an error in a change of 13% (15% among films), against a bar of 10% and 69% for predicting no change", "least_change_taken_as_resolved": "17%"}}}, "atoms_in_the_cell": {"Ga": 6, "O": 69, "Sn": 24, "W": 4}, "density_g_per_cm3": 6.436, "youngs_modulus_gpa": 136.975, "mean_coordination": 5.588, "mean_bond_length_angstrom": 2.017, "formation_energy_ev_per_atom": -1.852, "bulk_modulus_gpa": 112.703, "shear_modulus_gpa": 52.787, "failures": [], "structure_from_the_learned_potential": {"cubic_cell_side_angstrom": 10.98, "positions_angstrom": {"Ga": [[1.404, 7.596, 5.873], [7.238, 4.836, 6.439], [8.265, 10.797, 7.322], [8.377, 2.807, 1.568], [0.309, 1.445, 2.942], [0.157, 9.127, 3.277]], "O": [[0.642, 5.604, 1.038], [9.448, 7.154, 7.953], [7.998, 1.073, 4.291], [7.975, 9.045, 6.1], [8.533, 6.513, 2.277], [2.642, 9.494, 9.764], [8.515, 1.735, 7.709], [4.048, 6.001, 7.842], [0.434, 7.997, 1.793], [6.184, 5.663, 1.623], [6.932, 1.553, 2.054], [5.376, 7.904, 4.34], [0.046, 9.097, 10.095], [1.757, 8.426, 4.172], [1.588, 4.314, 7.435], [7.77, 2.398, 10.774], [4.581, 2.313, 0.297], [8.611, 4.728, 7.654], [6.318, 3.418, 7.669], [8.439, 10.07, 8.959], [5.11, 7.839, 0.862], [8.153, 6.076, 5.141], [2.787, 3.496, 4.753], [3.812, 2.926, 8.249], [7.219, 7.436, 10.18], [2.046, 3.602, 10.41], [6.559, 0.174, 6.627], [3.249, 4.343, 1.93], [10.802, 2.438, 4.431], [10.437, 3.39, 6.693], [9.494, 1.388, 2.165], [2.291, 1.329, 2.796], [4.417, 5.292, 10.206], [7.525, 3.822, 2.954], [9.517, 9.819, 2.506], [9.838, 0.264, 6.251], [2.024, 1.234, 5.847], [4.744, 8.253, 9.352], [2.892, 6.396, 5.391], [2.009, 0.721, 10.946], [3.543, 6.732, 2.823], [4.975, 10.486, 10.973], [7.634, 3.332, 5.431], [0.076, 6.271, 6.196], [0.665, 5.157, 3.759], [5.64, 5.164, 4.862], [1.045, 0.194, 8.149], [5.016, 2.021, 5.742], [4.249, 10.397, 4.499], [4.751, 2.248, 3.185], [0.504, 10.776, 4.009], [7.552, 10.584, 0.783], [6.474, 6.39, 7.206], [7.082, 4.894, 9.882], [6.873, 9.951, 3.428], [10.917, 8.819, 6.27], [2.784, 7.301, 0.18], [3.192, 9.503, 1.783], [9.69, 6.947, 10.741], [10.41, 0.867, 10.262], [5.004, 8.599, 6.698], [0.763, 2.684, 1.507], [10.13, 7.723, 4.052], [4.059, 0.332, 7.713], [6.106, 1.286, 9.085], [10.099, 3.887, 9.417], [2.296, 9.123, 6.689], [9.288, 4.332, 1.008], [1.082, 6.041, 9.235]], "Sn": [[2.804, 2.389, 1.074], [2.619, 5.173, 3.698], [4.803, 6.655, 6.022], [8.04, 3.247, 8.938], [2.869, 4.704, 8.906], [7.97, 5.896, 0.395], [3.619, 8.672, 3.554], [7.051, 5.713, 3.476], [8.952, 8.317, 9.467], [3.505, 1.374, 4.417], [0.807, 7.3, 10.859], [10.534, 6.338, 2.639], [5.753, 6.429, 9.09], [0.139, 3.914, 0.107], [6.485, 2.422, 4.035], [9.339, 7.576, 5.932], [9.186, 2.103, 5.741], [1.184, 3.138, 5.837], [6.168, 1.148, 0.138], [6.17, 9.661, 5.339], [0.769, 10.605, 6.136], [4.207, 5.949, 1.085], [10.612, 5.197, 7.867], [3.73, 9.401, 8.016]], "W": [[3.96, 9.034, 0.166], [5.121, 1.868, 7.66], [0.795, 10.884, 9.896], [8.114, 10.887, 2.47]]}}, "structure_relaxed_by_dft": {"cubic_cell_side_angstrom": 10.963, "positions_angstrom": {"Ga": [[1.392, 7.568, 5.863], [7.222, 4.823, 6.427], [8.243, 10.788, 7.314], [8.362, 2.809, 1.574], [0.311, 1.444, 2.938], [0.161, 9.107, 3.269]], "O": [[0.651, 5.59, 1.035], [9.431, 7.152, 7.948], [7.971, 1.055, 4.275], [7.953, 9.033, 6.098], [8.505, 6.524, 2.271], [2.619, 9.459, 9.741], [8.496, 1.735, 7.694], [4.04, 5.989, 7.82], [0.432, 7.977, 1.783], [6.159, 5.65, 1.617], [6.916, 1.549, 2.053], [5.388, 7.868, 4.324], [0.039, 9.107, 10.104], [1.757, 8.407, 4.166], [1.592, 4.32, 7.414], [7.767, 2.399, 10.755], [4.585, 2.309, 0.297], [8.602, 4.732, 7.642], [6.312, 3.418, 7.65], [8.425, 10.064, 8.958], [5.104, 7.833, 0.854], [8.123, 6.076, 5.122], [2.785, 3.49, 4.745], [3.805, 2.924, 8.217], [7.205, 7.437, 10.17], [2.051, 3.595, 10.388], [6.529, 0.188, 6.623], [3.238, 4.33, 1.927], [10.784, 2.449, 4.423], [10.425, 3.357, 6.716], [9.485, 1.383, 2.164], [2.293, 1.316, 2.794], [4.416, 5.273, 10.184], [7.502, 3.838, 2.954], [9.504, 9.796, 2.504], [9.823, 0.259, 6.232], [2.013, 1.24, 5.846], [4.731, 8.23, 9.33], [2.888, 6.377, 5.386], [2.045, 0.699, 10.946], [3.544, 6.721, 2.818], [4.971, 10.468, 10.927], [7.639, 3.324, 5.414], [0.064, 6.242, 6.186], [0.662, 5.145, 3.758], [5.616, 5.132, 4.856], [1.043, 0.181, 8.133], [5.012, 2.028, 5.724], [4.245, 10.38, 4.494], [4.739, 2.246, 3.166], [0.512, 10.759, 4.006], [7.542, 10.573, 0.774], [6.47, 6.393, 7.194], [7.073, 4.892, 9.867], [6.846, 9.914, 3.415], [10.89, 8.801, 6.261], [2.784, 7.279, 0.18], [3.188, 9.499, 1.788], [9.677, 6.921, 10.715], [10.429, 0.917, 10.265], [4.997, 8.594, 6.677], [0.765, 2.683, 1.513], [10.114, 7.698, 4.049], [4.045, 0.332, 7.72], [6.117, 1.282, 9.067], [10.087, 3.883, 9.407], [2.292, 9.095, 6.68], [9.278, 4.339, 1.014], [1.083, 6.04, 9.212]], "Sn": [[2.809, 2.385, 1.076], [2.619, 5.164, 3.691], [4.796, 6.642, 6.012], [8.031, 3.245, 8.923], [2.871, 4.694, 8.885], [7.954, 5.889, 0.399], [3.62, 8.656, 3.548], [7.011, 5.731, 3.468], [8.932, 8.308, 9.462], [3.499, 1.378, 4.414], [0.807, 7.286, 10.837], [10.509, 6.318, 2.628], [5.747, 6.421, 9.076], [0.145, 3.897, 0.109], [6.47, 2.426, 4.029], [9.314, 7.561, 5.927], [9.178, 2.099, 5.734], [1.178, 3.142, 5.829], [6.167, 1.146, 0.13], [6.164, 9.657, 5.326], [0.768, 10.581, 6.118], [4.19, 5.937, 1.075], [10.594, 5.19, 7.862], [3.723, 9.38, 8.001]], "W": [[3.945, 9.023, 0.163], [5.122, 1.858, 7.643], [0.807, 10.873, 9.887], [8.1, 10.868, 2.474]]}}, "run_times": ["melt and quench on the learned potential PET-MAD-S 1.6 (with VASP's single points, to correct its pressure), 6 runs (100 to 103 atoms): 2,452 to 5,010 s each on 16 vCPUs (AMD EPYC, Intel Xeon).", "r²SCAN+rVV10 relaxation in VASP, 6 runs (100 to 103 atoms): 1,512 to 6,333 s each on 16 vCPUs (AMD EPYC, Intel Xeon).", "r²SCAN response to a field in VASP, 4 runs (100 atoms): 1,298 to 4,318 s each on 16 vCPUs (AMD EPYC, Intel Xeon).", "r²SCAN+rVV10 force constants in VASP, 4 runs (100 atoms): 1,634 to 1,766 s each on 16 vCPUs (AMD EPYC, Intel Xeon).", "r²SCAN+rVV10 elastic constants in VASP, 5 runs (100 to 103 atoms): 1,353 to 2,774 s each on 16 vCPUs (AMD EPYC, Intel Xeon).", "HSE06 levels in VASP, 4 runs (100 atoms): 253 to 445 s each on 16 vCPUs (AMD EPYC, Intel Xeon).", "r²SCAN optical spectrum in VASP, 4 runs (100 atoms): 1,087 to 2,143 s each on 16 vCPUs (AMD EPYC, Intel Xeon).", "r²SCAN+rVV10 elastic constants in VASP, with no result: 2,136 s on 16 vCPUs (Intel Xeon)."]}